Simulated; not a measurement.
{"formula": "RbYVCl6", "space_group": "P-31c", "property": "electric field gradients and quadrupole couplings", "method": {"name": "r²SCAN+U+rVV10 (U = 1 eV on V)", "program": "dft", "known_error": "In our tests on 74 crystals, none a known magnet or with a U, 83 quadrupole couplings lay typically 10% from the measured ones, but small ones can be far off, and in four salts with nearly degenerate d orbitals Fe's Mössbauer splittings were mostly 1.6 to 3 times too large."}, "notes": ["The gradients are for atoms at rest. Vzz is the tensor's principal value of largest size. A coupling is the size of eQVzz/h, for the isotope's tabulated quadrupole moment Q (Stone, IAEA, INDC(NDS)-0833, 2021).", "The gradients are those of the magnetic state, whose order, uneven filling of the orbitals or slight distortion can give a site a gradient or an asymmetry that the structure's symmetry forbids. Where it makes a site's atoms differ, the largest is given. An NQR line leaves out the hyperfine field of that order, which would split it.", "The remaining notes are on the crystal's structure and ground state.", "In our tests on five chlorides and bromides, the gap in r²SCAN with a U was up to 1.5 eV too narrow.", "r²SCAN+U+rVV10 can choose the wrong magnetic order, or give one to a crystal that really has none."], "caution": "The crystal's structure or ground state is in some doubt; see the notes after the results.", "structure": {"cell": {"a": 6.624, "c": 14.452}, "sites": [["Rb", "2b", 0, 0, 0], ["Y", "2c", "1/3", "2/3", 0.25], ["V", "2d", "2/3", "1/3", 0.25], ["Cl", "12i", 0.0155, 0.3728, 0.6484]], "relaxed_in": "r²SCAN+U+rVV10 (U = 1 eV on V)", "starting_structure": "a calculated one from the Alexandria database"}, "values": {"sites": {"Rb": {"Vzz_1e21_V_per_m2": -2.73, "asymmetry": 0.0, "isotope": "87Rb", "quadrupole_coupling_size_MHz": 8.82, "highest_NQR_line_MHz": 4.41}, "Y": {"Vzz_1e21_V_per_m2": 1.27, "asymmetry": 0.0}, "V": {"Vzz_1e21_V_per_m2": -0.15, "asymmetry": 0.0, "isotope": "51V", "quadrupole_coupling_size_MHz": 0.188, "highest_NQR_line_MHz": 0.04}, "Cl": {"Vzz_1e21_V_per_m2": -5.12, "asymmetry": 0.64, "Vzz_axis": "at 88° to its shortest bond (to V)", "isotope": "35Cl", "quadrupole_coupling_size_MHz": 10.1, "highest_NQR_line_MHz": 5.4}}}, "ground_state": {"method": "r²SCAN+U+rVV10", "program": "dft", "energy_above_hull_meV_per_atom": 37, "magnetic_order": "ferromagnetic", "kind_of_order_is_decided_in_this_method": false}, "notes_on_the_results": {"notes": ["By Löwdin's projections, Cl's p orbital along the axis of Vzz holds 1.91 electrons, and the two across it 1.82 each on average. These counts move charge from anions to cations, so they compare only between sites with like neighbours, and to about 0.03 electron. In our tests an imbalance of under 0.2 electron followed the gradient poorly.", "The remaining notes are on the crystal's structure and ground state.", "The magnetic order is undecided, since the lowest states are too close to rank with confidence."]}, "run_times": {"this_property": ["r²SCAN+U+rVV10 single point with electric field gradients (18 atoms, 75 k-points, spin-polarised): 13 s on 16 vCPUs (AMD EPYC).", "r²SCAN+U+rVV10 single point (18 atoms, 75 k-points, spin-polarised): 35 s on 16 vCPUs (Intel Xeon).", "Together these used 13 vCPU-minutes."]}}